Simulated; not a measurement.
{"formula": "Tl3VS4", "space_group": "I-43m", "property": "relaxed structure and ground state", "method": {"name": "revPBE", "program": "dft", "in_general": "The crystal is relaxed with density functional theory in a plane-wave PAW code, using revPBE, a GGA functional, with spin. DFT starts from a learned potential's guess (PET-MAD or PET-OMat) where that lies near the starting structure, and from the starting structure too where the guess goes far. A few collinear magnetic orders are tried wherever a moment survives, and the relaxation keeps the starting symmetry unless such an order lowers it. All this is at 0 K, for perfectly ordered crystals, without zero-point energy, spin–orbit coupling, a Hubbard U or long-range dispersion forces.", "caveats": ["Spin–orbit coupling, which is left out, may narrow this gap. In our tests on 202 insulators with thallium, pooled over methods from PBE and r²SCAN to hybrids and G₀W₀, it took 0.15 eV off the gap in the median, and up to 1.0."]}, "structure": {"cell": {"a": 7.844}, "sites": [["Tl", "6b", 0, 0.5, 0.5], ["V", "2a", 0, 0, 0], ["S", "8c", 0.1601, 0.1601, 0.1601]], "relaxed_in": "revPBE", "starting_structure": "a measured one from the Crystallography Open Database", "before_relaxation": {"space_group": "I-43m", "cell": {"a": 7.504}, "sites": [["Tl", "6b", 0, 0.5, 0.5], ["V", "2a", 0, 0, 0], ["S", "8c", 0.167, 0.167, 0.167]]}}, "values": {"volume_Å3_per_atom": 30.16, "density_g_per_cm3": 5.45, "formation_energy_eV_per_atom": -0.618, "band_gap_eV": 1.97, "least_direct_gap_eV": 2.0, "magnetic_order": "none"}, "measured": ["Measured at an unlisted temperature: a = 7.504 Å (Comptes Rendus Hebdomadaires des Seances de l'Academie des Sciences, Serie C, Sciences Chimiques 287, 47, 1978; COD 1530958). The relaxed volume is 14.2% larger. In the measured cell, the relaxed fractional coordinates put every atom within 0.09 Å of its measured place."], "notes_on_the_results": {"notes": ["Relaxed Tl₃VS₄: space group I-43m, 8 atoms in the primitive cell, 30.16 Å³ per atom, 5.45 g/cm³", "Neighbours: Tl has 4 S at 3.20 Å [TlS₄, with angles of 67 and 134°]. V has 4 S at 2.17 Å [VS₄ tetrahedron]. S has 1 V at 2.17 Å and 3 Tl at 3.20 Å. The shortest Tl–Tl distance is 3.92 Å and Tl–V 3.92 Å.", "Formation energy: −0.618 eV per atom, from hcp Tl (space group P6_3/mmc), bcc V (space group Im-3m) and orthorhombic S₈ (space group Fddd).", "Magnetism: no moments survive from a start with parallel spins.", "Band gap (revPBE): 1.97 eV, indirect, from H to N. The least direct gap is 2.00 eV, at N. Spin–orbit coupling, which is left out, may narrow this gap. In our tests on 202 insulators with thallium, pooled over methods from PBE and r²SCAN to hybrids and G₀W₀, it took 0.15 eV off the gap in the median, and up to 1.0."]}, "run_times": {"this_calculation": ["revPBE single point (8 atoms, 4×4×4 k-mesh, spin-polarised): 7 s on 4 vCPUs (AMD EPYC).", "revPBE relaxation, 2 runs (8 atoms): 6 s (6×6×6 k-mesh, 2 steps) and 8 s (4×4×4 k-mesh, 6 steps) on 4 vCPUs (AMD EPYC).", "revPBE single point with band energies, 2 runs (8 atoms, 32 k-points): 5 s (bands at 19 k-points) and 5 s (bands at 7 k-points) on 4 vCPUs (AMD EPYC).", "Together these used 2.1 vCPU-minutes."]}}